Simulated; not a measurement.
{"formula": "Sc2OsPt", "space_group": "Fm-3m", "property": "Mössbauer parameters", "of": {"nucleus": "189Os"}, "method": {"name": "r²SCAN", "program": "dft", "known_error": "In our tests its isomer shifts missed 5 measured ones by 0.18 mm/s on average, of a range of 5.3."}, "notes": ["The parameters are for atoms at rest. They are calculated with harder PAW data than usual. Velocities are for the γ ray of 36.2 keV.", "The isomer shift is against a source of ¹⁸⁹Ir, from the density at the nucleus by a straight line that is fitted to the measured shifts of 5 sites. So few sites, none of them in an alloy, make the known error itself unsure, and three of them are complex ions, which we calculated in salts of our own choice.", "The values leave out spin–orbit coupling."], "values": {"sites": {"Os": {"isomer_shift_mm_per_s": -1.07, "quadrupole_coupling_mm_per_s": 0}}}, "structure": {"cell": {"a": 6.462}, "sites": [["Sc", "8c", 0.25, 0.25, 0.25], ["Os", "4a", 0, 0, 0], ["Pt", "4b", 0.5, 0.5, 0.5]], "relaxed_in": "r²SCAN", "starting_structure": "a calculated one from the Materials Project"}, "ground_state": {"method": "r²SCAN", "program": "dft", "energy_above_hull_meV_per_atom": 44, "magnetic_order": "none"}, "notes_on_the_results": {"notes": ["By Löwdin's projections, Os's d orbitals hold 7.32 electrons. These counts move charge from anions to cations, so they compare only between sites with like neighbours, and to about 0.03 electron.", "The remaining notes are on the crystal's structure and ground state.", "The crystal lies 44 meV per atom above another structure of this formula, one from Alexandria in space group P4/mmm."]}, "run_times": {"this_property": ["r²SCAN single point with electric field gradients, 2 runs (4 atoms, 800 eV cutoff): 10 s (18×18×18 k-mesh) and 21 s (25×25×25 k-mesh) on 4 vCPUs (AMD EPYC).", "r²SCAN single point (4 atoms, 15×15×15 k-mesh): 5 s on 4 vCPUs (AMD EPYC).", "Together these used 2.4 vCPU-minutes."]}}